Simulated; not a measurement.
{"formula": "SrCPH6I3", "space_group": "Pm", "property": "electric field gradients and quadrupole couplings", "method": {"name": "r²SCAN", "program": "dft", "known_error": "In our tests on 74 crystals, 83 quadrupole couplings of various elements lay typically 10% from the measured ones, and within 25% four times in five, though small ones can be far off."}, "notes": ["The gradients are for atoms at rest. Vzz is the tensor's principal value of largest size. A coupling is the size of eQVzz/h, for the isotope's tabulated quadrupole moment Q (Stone, IAEA, INDC(NDS)-0833, 2021). A site's number counts its element's sites in the structure's order.", "Spin–orbit coupling is left out, which can move the gradients at and beside I. In our tests it moved some heavy elements' by next to nothing, and Bi's in Bi₂Se₃ by over half.", "Our tests had no ²H. Where water or a CH₃, NH₃ or NH₄ group turns, a measured coupling is an average, and can be far smaller.", "The remaining notes are on the crystal's structure and ground state.", "The gap in r²SCAN is typically 20 to 30% too narrow, by our tests.", "With spin–orbit coupling a gap in r²SCAN is usually too narrow, so it needn't be nearer the real one than the gap without."], "values": {"sites": {"Sr": {"Vzz_1e21_V_per_m2": -0.95, "asymmetry": 0.08, "isotope": "87Sr", "quadrupole_coupling_size_MHz": 7.04, "highest_NQR_line_MHz": 1.17}, "C": {"Vzz_1e21_V_per_m2": 1.77, "asymmetry": 0.08}, "P": {"Vzz_1e21_V_per_m2": 0.49, "asymmetry": 0.05}, "H1": {"Vzz_1e21_V_per_m2": 2.78, "asymmetry": 0.03, "isotope": "2H", "quadrupole_coupling_size_MHz": 0.192, "highest_NQR_line_MHz": 0.146}, "H2": {"Vzz_1e21_V_per_m2": 1.73, "asymmetry": 0.02, "isotope": "2H", "quadrupole_coupling_size_MHz": 0.119, "highest_NQR_line_MHz": 0.09}, "H3": {"Vzz_1e21_V_per_m2": 2.72, "asymmetry": 0.02, "isotope": "2H", "quadrupole_coupling_size_MHz": 0.188, "highest_NQR_line_MHz": 0.142}, "H4": {"Vzz_1e21_V_per_m2": 1.59, "asymmetry": 0.01, "isotope": "2H", "quadrupole_coupling_size_MHz": 0.11, "highest_NQR_line_MHz": 0.083}, "I1": {"Vzz_1e21_V_per_m2": 11.9, "asymmetry": 0.25, "Vzz_axis": "along c", "isotope": "127I", "quadrupole_coupling_size_MHz": 197, "highest_NQR_line_MHz": 58.5}, "I2": {"Vzz_1e21_V_per_m2": 13.4, "asymmetry": 0.17, "Vzz_axis": "towards a neighbouring Sr", "isotope": "127I", "quadrupole_coupling_size_MHz": 223, "highest_NQR_line_MHz": 66.4}, "I3": {"Vzz_1e21_V_per_m2": 11.7, "asymmetry": 0.07, "Vzz_axis": "along b (towards a neighbouring Sr)", "isotope": "127I", "quadrupole_coupling_size_MHz": 195, "highest_NQR_line_MHz": 58.5}}}, "structure": {"cell": {"a": 6.52, "b": 6.556, "c": 6.51, "beta": 93.92}, "sites": [["Sr", "1a", 0, 0, 0], ["C", "1b", 0.408, 0.5, 0.5825], ["P", "1b", 0.5967, 0.5, 0.3965], ["H", "1b", 0.4861, 0.5, 0.736], ["H", "1b", 0.5039, 0.5, 0.1968], ["H", "2c", 0.3128, 0.3638, 0.5621], ["H", "2c", 0.7231, 0.327, 0.419], ["I", "1a", 0.011, 0, 0.5025], ["I", "1a", 0.5001, 0, 0.0266], ["I", "1b", 0.9802, 0.5, 0.0019]], "relaxed_in": "r²SCAN", "starting_structure": "a calculated one from the Alexandria database"}, "ground_state": {"method": "r²SCAN", "program": "dft", "energy_above_hull_meV_per_atom": 1, "magnetic_order": "none"}, "notes_on_the_results": {"notes": ["By Löwdin's projections, I1's p orbital along the axis of Vzz holds 1.77 electrons, and the two across it 1.86 each on average; I2's p orbital along the axis of Vzz holds 1.77 electrons, and the two across it 1.89 each on average; I3's p orbital along the axis of Vzz holds 1.77 electrons, and the two across it 1.88 each on average. These counts move charge from anions to cations, so they compare only between sites with like neighbours, and to about 0.03 electron. In our tests an imbalance of under 0.2 electron followed the gradient poorly."]}, "run_times": {"this_property": ["r²SCAN single point with electric field gradients (12 atoms, 150 k-points): 31 s on 4 vCPUs (Intel Xeon).", "r²SCAN single point (12 atoms, 150 k-points): 32 s on 4 vCPUs (Intel Xeon).", "Together these used 4.2 vCPU-minutes."]}}